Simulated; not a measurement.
{"formula": "Ta2Nb3Fe", "space_group": "Cmmm", "property": "electric field gradients and quadrupole couplings", "method": {"name": "r²SCAN", "program": "dft", "known_error": "In our tests on 74 crystals, none a known magnet or with a U, 83 quadrupole couplings lay typically 10% from the measured ones, but small ones can be far off, and in four salts with nearly degenerate d orbitals Fe's Mössbauer splittings were mostly 1.6 to 3 times too large."}, "notes": ["The gradients are for atoms at rest. Vzz is the tensor's principal value of largest size. A coupling is the size of eQVzz/h, for the isotope's tabulated quadrupole moment Q (Stone, IAEA, INDC(NDS)-0833, 2021). A site's number counts its element's sites in the structure's order.", "Spin–orbit coupling is left out, which can move the gradients at and beside Ta. In our tests it moved some heavy elements' by next to nothing, and Bi's in Bi₂Se₃ by over half.", "The gradients are those of the magnetic state, whose order, uneven filling of the orbitals or slight distortion can give a site a gradient or an asymmetry that the structure's symmetry forbids. Where it makes a site's atoms differ, the largest is given. An NQR line leaves out the hyperfine field of that order, which would split it.", "The remaining notes are on the crystal's structure and ground state.", "r²SCAN puts the magnetic metals Cr, Fe and Co too low in energy beside many of their compounds, so one that has been made can seem unstable, most of all where that element is among its competing phases.", "r²SCAN can give a metal moments that are too large, or that the real one lacks, and can choose the wrong order."], "caution": "Some of these results are doubtful; see the notes after them.", "structure": {"cell": {"a": 4.666, "b": 13.311, "c": 3.256}, "sites": [["Ta", "4i", 0, 0.3397, 0], ["Nb", "2a", 0, 0, 0], ["Nb", "4j", 0, 0.1641, 0.5], ["Fe", "2c", 0.5, 0, 0.5]], "relaxed_in": "r²SCAN", "starting_structure": "a calculated one from the Alexandria database"}, "values": {"sites": {"Ta": {"Vzz_1e21_V_per_m2": -4.67, "asymmetry": 0.35, "isotope": "181Ta", "quadrupole_coupling_size_MHz": 358, "highest_NQR_line_MHz": 75.7}, "Nb1": {"Vzz_1e21_V_per_m2": -3.28, "asymmetry": 0.82, "Vzz_axis": "along a", "isotope": "93Nb", "quadrupole_coupling_size_MHz": 25.4, "highest_NQR_line_MHz": 3.99}, "Nb2": {"Vzz_1e21_V_per_m2": 3.89, "asymmetry": 0.39, "Vzz_axis": "along b", "isotope": "93Nb", "quadrupole_coupling_size_MHz": 30.1, "highest_NQR_line_MHz": 4.95}, "Fe": {"Vzz_1e21_V_per_m2": 2.7, "asymmetry": 0.9}}}, "ground_state": {"method": "r²SCAN", "program": "dft", "energy_above_hull_meV_per_atom": 74, "magnetic_order": "antiferromagnetic"}, "notes_on_the_results": {"notes": ["At Nb1, a coarser mesh of k-points changes the gradient by 6%.", "At Nb2, a coarser mesh of k-points changes the gradient by 6%.", "By Löwdin's projections, Nb1's d orbitals hold 4.38 electrons, and dxy + dx²−y² − (dxz + dyz)/2 − dz² is +0.21, with z along the axis of Vzz; Nb2's d orbitals hold 4.48 electrons, and dxy + dx²−y² − (dxz + dyz)/2 − dz² is −0.02, with z along the axis of Vzz. These counts move charge from anions to cations, so they compare only between sites with like neighbours, and to about 0.03 electron. A positive imbalance makes Vzz more positive, but uneven p orbitals, which aren't counted, often outweigh it.", "At Ta and Fe, a coarser mesh of k-points may change the gradient by up to a quarter, or by 0.04 × 10²¹ V/m² where it is small.", "Where the asymmetry is near 1, Vzz's sign and axis say little."]}, "run_times": {"this_property": ["r²SCAN single point with electric field gradients, 2 runs (12 atoms, spin-polarised): 48 s (432 k-points) and 63 s (968 k-points) on 16 vCPUs.", "r²SCAN single point (12 atoms, 468 k-points, spin-polarised): 1.9 min on 16 vCPUs (Intel Xeon).", "Together these used 59 vCPU-minutes."]}}